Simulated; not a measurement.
{"formula": "Pd3P2S8", "space_group": "P-3m1", "property": "point defect", "of": {"defect": "S vacancy", "site": ["S", "2d", "1/3", "2/3", 0.5972]}, "method": {"name": "DD-RSH-CAM supercell at one k-point, with the atoms held where r²SCAN+rVV10 left them after a search in PBEsol, and corrected for its size", "program": "VASP 6.6.1, with our DFT code for the band gap and the permittivities, and pydefect 0.10.1 for the correction", "known_error": "Seven anion vacancies' levels were 0.2 eV from measured ones on average."}, "notes": ["The remaining notes are on the crystal's structure and ground state.", "The gap in r²SCAN+rVV10 is typically 20 to 30% too narrow, by our tests."], "caution": "Some of these results are doubtful; see the notes after them.", "structure": {"cell": {"a": 6.882, "c": 7.242}, "sites": [["Pd", "3e", 0.5, 0, 0], ["P", "2d", "1/3", "2/3", 0.3333], ["S", "2d", "1/3", "2/3", 0.5972], ["S", "6i", 0.1794, 0.8206, 0.1872]], "relaxed_in": "r²SCAN+rVV10", "starting_structure": "a measured one from the Crystallography Open Database"}, "values": {"host_band_gap_eV": 3.25, "stable_charges": [0, -1], "transition_levels": [{"charges": "0/-1", "above_valence_band_eV": 3.15, "below_conduction_band_eV": 0.11}]}, "ground_state": {"method": "r²SCAN+rVV10", "program": "our DFT code", "energy_above_hull_meV_per_atom": 0, "magnetic_order": "none"}, "notes_on_the_results": {"notes": ["Charges from +2 to −2 were calculated, in a supercell of 52 atoms whose images lie 10.0 Å apart. There, at one mean-value k-point, away from Γ, VASP relaxed eight defect structures with PBEsol, and then, with r²SCAN+rVV10, the best at each charge that the defect held. A relaxation stops, often at its first step in the second functional, once it is predicted to gain under 4 meV more in the first or 8 meV in the second, and that gain is counted. One that runs out of steps may have up to 50 meV left. The size correction (after Kumagai and Oba) uses a static permittivity of 6.9 to 8.1 by axis. Of two sites it is on the one that is lowest at a charge of +2, by 1.17 eV in PBEsol. Its other charges were started only there, and on another site its levels may differ.", "VASP then ran DD-RSH-CAM on two of the defect's structures and on the perfect cell, with the atoms held. Those are the states that were stable in r²SCAN or might become so, and the hybrid hasn't tested any other charge. The valence-band top is the perfect cell's highest level, moved by r²SCAN's step from its k-point to the true top, and the gap of 3.3 eV is DD-RSH-CAM's by our DFT code. DD-RSH-CAM's share of exact exchange falls from 100% at short range to 16% at long range, which is the inverse of the crystal's electronic permittivity, and is half way between at 0.4 Å. Where a band edge is made of d levels whose shell isn't full, DD-RSH-CAM's gap can be far too wide: by 1 to 3 eV in the monoxides from MnO to NiO (Liu et al., 2020, J. Phys.: Condens. Matter 32, 015502). In our tests it is 0.7 eV too wide in TiO₂, whose shell is empty, and in LiCoO₂, whose cobalt has no moment, it is 6.5 eV where HSE06 gives 4.2.", "As the Fermi level rises through the gap, the defect's charge goes from 0 to −1. (0/−1) lies 3.15 eV above the valence-band top and 0.11 eV below the conduction-band bottom. No positive state was found to be stable in the gap.", "Counting from the valence-band top, the study from r²SCAN+rVV10's energies, in HSE06's gap of 2.6 eV, has no level in the gap.", "At a charge of 0, its nearest P (at first 1.91 Å away) moves about 0.15 Å inwards. At a charge of −1, with one unpaired electron and 58% of the atoms' spin on one Pd, its nearest P (at first 1.91 Å away) moves about 0.15 Å inwards.", "At a charge of −1, DD-RSH-CAM leaves a force of 1.0 eV/Å, net of any in the perfect cell, on an atom, so that state might gain up to some tenths of an eV by relaxing.", "The level (0/−1) lies so near the conduction-band bottom that the charge −1 may not be stable."]}, "run_times": {"this_property": ["Our DFT code, r²SCAN DFPT permittivity and Born charges with their ground state (13 atoms, 4×4×4 k-mesh, further k-points of its own for the field's response): 11 s on 16 vCPUs (AMD EPYC).", "Our DFT code, RPA@r²SCAN dielectric matrix at one q-point with its ground state (13 atoms, 9 k-points, 1,239 empty bands, 150 eV screening cutoff): 44 s on 16 vCPUs (AMD EPYC).", "Our DFT code, DD-RSH-CAM single point (13 atoms, 48 k-points): 36 s on 16 vCPUs (AMD EPYC).", "Our DFT code, DD-RSH-CAM's screened stand-in single point with band energies (13 atoms, 48 k-points, bands at 1 k-point): 75 s on 16 vCPUs (AMD EPYC).", "Our DFT code, r²SCAN single point, 2 runs (13 atoms): 10 s (48 k-points) and 12 s (144 k-points) on 4 vCPUs (AMD EPYC).", "Our DFT code, r²SCAN single point with band energies, 3 runs (13 atoms): from 9 s (48 k-points, bands at 19 k-points) to 13 s (48 k-points, bands at 40 k-points) on 4 vCPUs (AMD EPYC), summing to 33 s.", "Our DFT code, HSE06 single point (13 atoms, 48 k-points): 34 s on 16 vCPUs (AMD EPYC).", "Our DFT code, r²SCAN DFPT Γ-point phonons, permittivity and Born charges with their ground state (13 atoms, 4×4×4 k-mesh, further k-points of its own for the field's response): 40 s on 16 vCPUs (AMD EPYC).", "pydefect, finite-size charge corrections, 10 runs: 2 to 3 s each on 4 vCPUs, summing to 24 s.", "Its runs, timed or not, include those on the perfect crystal, and the semilocal search for the defect's structures."]}}